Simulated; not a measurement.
{"formula": "Ba2Mg3Ga2", "space_group": "C2/m", "property": "plasma frequency and Fermi velocity", "method": {"name": "r²SCAN", "program": "The DFT code and BoltzTraP2 26.3.1", "known_error": "In our tests on 28 metals, its plasma frequencies missed the measured ones by 13% in the median and were mostly too high, most of all in the magnets Fe and FeSn, at 1.7 and 2.6 times the measured."}, "notes": ["BoltzTraP2 interpolated the bands from 2017 irreducible k-points. The sums over the Fermi surface are at 300 K, without spin–orbit coupling. The plasma frequency is Drude's, unscreened. All electrons are taken to have one mean free path λ, which isn't calculated. Correlations that make electrons heavier are left out.", "These are the figures of the magnetic order that is given, and can change much with that order."], "caution": "The crystal's structure or ground state is in some doubt; see the notes after the results.", "values": {"plasma_frequency_eV": 3.38, "rms_fermi_velocity_1e5_m_per_s": 5.14, "resistivity_times_mean_free_path_1e-16_ohm_m2": 23.9, "lowest_plasma_frequency_eV": 2.39, "highest_plasma_frequency_eV": 3.83, "resistivity_times_mean_free_path_along_best_axis_1e-16_ohm_m2": 19.0, "resistivity_times_mean_free_path_along_worst_axis_1e-16_ohm_m2": 41.3, "spin_polarisation_of_current_percent": 8}, "structure": {"cell": {"a": 12.585, "b": 4.635, "c": 8.263, "beta": 120.14}, "sites": [["Ba", "4i", 0.3674, 0, 0.2308], ["Mg", "2a", 0, 0, 0], ["Mg", "4i", 0.1495, 0, 0.4243], ["Ga", "4i", 0.3556, 0, 0.7937]], "relaxed_in": "r²SCAN", "starting_structure": "a calculated one from the Alexandria database"}, "ground_state": {"method": "r²SCAN", "program": "dft", "energy_above_hull_meV_per_atom": 60, "magnetic_order": "ferromagnetic", "kind_of_order_is_decided_in_this_method": false}, "notes_on_the_results": {"notes": ["The plasma frequency is 3.83 eV along b, 3.72 at 20° from [101] and 2.39 at 7° from [10−1], with a root mean square of 3.38.", "The resistivity times λ is 19.0 × 10⁻¹⁶ Ω m² along b, 20.5 at 14° from [101] and 41.3 at 13° from [10−1], with a harmonic mean of 23.9.", "The mean plasma frequency is 2.48 eV for the majority spin and 2.29 eV for the minority spin, which add in squares. In these sums the two spins have 0.29 and 0.20 states per eV and atom, with root-mean-square velocities of 4.93 and 5.41 × 10⁵ m/s. With one relaxation time, the current's spin polarisation is 8%, in favour of the majority spin.", "The remaining notes are on the crystal's structure and ground state.", "The magnetic order is undecided, since a rougher run with opposed spins, which are slight within the atomic spheres, ended near or below parallel spins and wasn't followed up. DFT often gives a metal weak moments that the real one lacks, so this one's may not be real."]}, "run_times": {"this_property": ["r²SCAN single point with band energies, 8 runs (7 atoms, 450 k-points, spin-polarised): from 14 s (bands at 113 k-points) to 62 s (bands at 1,009 k-points) on 16 vCPUs, summing to 5.3 min.", "BoltzTraP2, band interpolation and Boltzmann transport, 4 runs (7 atoms, 10 bands): from 6 s (113 irreducible k-points) to 26 s (2,017 irreducible k-points) on 4 vCPUs (AMD EPYC), summing to 46 s.", "Together these used 88 vCPU-minutes."]}}